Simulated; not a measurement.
{"material": "Rh₃Se₈ on c-BN(001)", "family": "contacts to nitride semiconductors", "design": {"semiconductor": "c-BN", "face": "(001)", "contact": "Rh3Se8"}, "name": "Rh₃Se₈ on c-BN(001)", "semiconductor": "c-BN", "semiconductor_face": "(001)", "contact": "Rh3Se8", "contact_structure": "relaxed from COD 9008145", "contact_space_group": "R-3", "spin": "none, so any magnetic order is left out", "terminating_element": null, "segregated_element": null, "method": "Periodic cells of alternating semiconductor and contact, each with two interfaces and its own orientation of the contact, which takes the strain. The learned potential PET-MAD chose each cell's endings and arrangement. Our DFT code then relaxed all but the semiconductor's middle in r²SCAN (PAW, 480 eV). A barrier joins r²SCAN's Fermi level to the bulk's HSE06 band edges through the electrostatic potential in that middle, with spin–orbit coupling in the valence edge. It and the interface energy are means of the cell's two interfaces. The interface energy is against the bulk semiconductor and the strained contact, whose strain energy is the learned potential's, at the chemical potentials given, which are in the middle of any range that is left free, and against the pure element for any added atoms. That with no reservoir has each cell at the potentials that favour it least, of those that the two crystals allow. A relaxation has settled once its forces are under 0.12 eV/Å and the next step promises under 0.03 eV, or once they are under 0.35 eV/Å and two steps have gained under 0.03 eV.", "check_against_measurements": {"summary": "This method failed its comparison with measurements on such contacts. Against published electron barriers of 13 contacts on GaN and AlN, it was 1.16 eV off (root mean square), though studies of n-type and p-type layers differ by more than that among themselves. Within one study, the difference between two contacts was 1.00 eV off, which is worse than the 0.42 eV of predicting none. AlGaN₂, BN, most compounds and interface energies are unchecked. That comparison came before the search was made to favour stoichiometric faces, and a rerun of most of its cases was still worse than predicting none. The calculated gaps of GaN and AlN are 3.15 and 5.61 eV, against a measured 3.43 (Liu et al., MRS Proceedings) and 6.02 (Physical Review B 82, 075208, 2010). So these values are this method's, and aren't known to be a real contact's.", "properties": {}}, "notes": ["every interface is clean and at 0 K; the search lets the outer 3 to 4 Å of each crystal mix, which for a reactive metal can take up most or all of the contact, as that may be only 11 Å thick", "the search is short and can miss the lowest arrangement, and the barriers have no image lowering or band bending", "the k-mesh is shifted to leave out the zone's centre, so states at a band's very edge aren't sampled; a negative barrier means that the Fermi level lies in the band, and its size is rough", "VASP supplied the band edges' small steps from the k-mesh to the true extrema, and the spin–orbit shift", "in choosing the cells, any more or less N than a stoichiometric face has was priced at whichever end of the semiconductor's range of chemical potentials favours it least"], "electron_barrier_eV": 3.71, "hole_barrier_eV": 2.07, "hse06_band_gap_eV": 5.78, "interface_energy_J_per_m2": 4.76, "interface_energy_with_no_reservoir_J_per_m2": 5.31, "values_are": "means over the cells", "cells_without_a_result": 0, "barrier_standard_error_eV": 0.49, "barrier_standard_error_is": "from these cells' scatter", "chemical_potentials_against_the_elements_eV": {"B": -1.32, "N": -1.32, "Rh": -0.84, "Se": -0.31}, "cells": [{"contact_face": "(10-11)", "contact_strains_percent": [-4.5, -5.7], "area_angstrom2": 32.6, "formula": "B42N40Rh7Se17", "electron_barrier_eV": 4.2, "hole_barrier_eV": 1.58, "interface_energy_J_per_m2": 4.51, "rough_electron_barriers_at_the_semiconductors_upper_and_lower_faces_from_the_field_in_its_middle_eV": [3.98, 4.41], "k_mesh": [6, 6, 1], "largest_force_eV_per_angstrom": 0.244, "relaxation_settled": true, "thickest_mixed_layer_angstrom": 0.0, "contact_atoms": 24, "contact_atoms_over_3.6_angstrom_from_the_semiconductors": 15, "structure_from_the_learned_potential": {"lattice_angstrom": [[2.555, 5.11, 0.0], [-5.11, 2.555, 0.0], [-2.406, -0.366, 29.509]], "species": ["Se", "Se", "Rh", "Se", "Se", "Se", "Se", "Rh", "B", "B", "B", "N", "N", "N", "N", "N", "B", "B", "B", "B", "B", "N", "N", "N", "N", "N", "B", "B", "B", "B", "B", "N", "N", "N", "N", "N", "B", "B", "B", "B", "B", "N", "N", "N", "N", "N", "B", "B", "B", "B", "B", "N", "N", "N", "N", "N", "B", "B", "B", "B", "B", "N", "N", "N", "N", "N", "B", "B", "B", "B", "B", "N", "N", "N", "N", "N", "B", "B", "B", "B", "B", "N", "N", "N", "N", "N", "B", "B", "B", "B", "Se", "Se", "Rh", "Rh", "Se", "Se", "Se", "Rh", "Se", "Se", "Se", "Se", "Rh", "Rh", "Se", "Se"], "cartesian_positions_angstrom": [[-1.241, 4.439, -12.099], [0.52, 1.851, -12.014], [-2.921, 6.085, -11.427], [0.494, 5.073, -10.689], [-3.944, 2.71, -10.463], [-2.127, 5.41, -8.946], [-1.201, 2.342, -8.681], [-4.792, 2.535, -7.908], [-2.694, 2.452, -7.156], [-2.531, 5.092, -7.064], [-0.152, 2.584, -7.014], [-2.58, 3.822, -6.359], [-2.544, 6.335, -6.327], [0.028, 1.318, -6.315], [0.004, 3.776, -6.276], [-2.576, 1.346, -6.243], [-1.315, 1.256, -5.452], [1.256, 3.852, -5.445], [-1.248, 6.376, -5.417], [-1.242, 3.835, -5.415], [-3.857, 3.834, -5.392], [1.276, 5.109, -4.523], [-1.273, 5.103, -4.506], [-3.822, 5.108, -4.502], [-3.85, 2.564, -4.497], [-1.282, 2.559, -4.502], [0.005, 5.108, -3.613], [-2.556, 2.557, -3.613], [-2.554, 5.107, -3.611], [-0.008, 0.002, -3.615], [-0.002, 2.555, -3.613], [0.0, 6.387, -2.71], [-2.555, 3.832, -2.71], [-2.555, 6.387, -2.71], [0.0, 1.278, -2.71], [0.0, 3.832, -2.71], [1.278, 3.832, -1.807], [-1.278, 1.278, -1.807], [-1.278, 3.832, -1.807], [-1.278, 6.387, -1.807], [-3.832, 3.832, -1.807], [1.278, 5.11, -0.903], [-1.278, 2.555, -0.903], [-1.278, 5.11, -0.903], [-3.832, 2.555, -0.903], [-3.832, 5.11, -0.903], [-2.555, 5.11, 0.0], [0.0, 0.0, 0.0], [0.0, 2.555, 0.0], [0.0, 5.11, 0.0], [-2.555, 2.555, 0.0], [-2.555, 6.387, 0.903], [0.0, 1.278, 0.903], [0.0, 3.832, 0.903], [0.0, 6.387, 0.903], [-2.555, 3.832, 0.903], [-1.278, 3.832, 1.807], [-1.278, 6.387, 1.807], [-3.832, 3.832, 1.807], [1.278, 3.832, 1.807], [-1.278, 1.278, 1.807], [-1.278, 5.11, 2.71], [-3.832, 2.555, 2.71], [-3.832, 5.11, 2.71], [1.278, 5.11, 2.71], [-1.278, 2.555, 2.71], [0.001, 2.557, 3.611], [0.0, 5.103, 3.61], [-2.554, 2.562, 3.601], [-2.552, 5.112, 3.607], [0.0, 0.01, 3.614], [-2.55, 3.835, 4.489], [-0.011, 6.381, 4.504], [-2.553, 6.4, 4.51], [0.007, 3.821, 4.52], [-0.005, 1.291, 4.528], [-1.283, 6.404, 5.39], [-1.286, 1.345, 5.418], [-3.824, 3.877, 5.422], [-1.262, 3.782, 5.426], [1.272, 3.784, 5.439], [-3.712, 5.104, 6.276], [-1.388, 2.561, 6.276], [-3.867, 2.554, 6.329], [1.253, 5.086, 6.359], [-1.233, 5.091, 6.356], [-2.558, 5.015, 7.133], [-0.019, 0.068, 7.134], [0.008, 5.325, 7.132], [-2.542, 2.591, 7.183], [-0.067, 1.436, 8.544], [-2.39, 6.334, 8.881], [0.046, 6.287, 8.945], [-2.754, 3.877, 8.96], [-0.424, 3.959, 9.605], [-3.713, 4.083, 11.353], [-2.116, 1.615, 11.466], [-0.289, 3.19, 12.008], [1.36, 4.861, 12.644], [-1.943, 4.812, 12.731], [0.04, 2.254, 14.319], [-3.257, 2.144, 14.361], [1.02, 5.697, 15.102], [-2.811, 4.432, 15.078], [-2.397, 6.703, 15.902], [-0.554, 4.037, 15.852]]}, "structure_relaxed_in_r2scan": {"lattice_angstrom": [[2.555, 5.11, 0.0], [-5.11, 2.555, 0.0], [-2.438, -0.313, 29.532]], "species": ["Se", "Se", "Rh", "Se", "Se", "Se", "Se", "Rh", "B", "B", "B", "N", "N", "N", "N", "N", "B", "B", "B", "B", "B", "N", "N", "N", "N", "N", "B", "B", "B", "B", "B", "N", "N", "N", "N", "N", "B", "B", "B", "B", "B", "N", "N", "N", "N", "N", "B", "B", "B", "B", "B", "N", "N", "N", "N", "N", "B", "B", "B", "B", "B", "N", "N", "N", "N", "N", "B", "B", "B", "B", "B", "N", "N", "N", "N", "N", "B", "B", "B", "B", "B", "N", "N", "N", "N", "N", "B", "B", "B", "B", "Se", "Se", "Rh", "Rh", "Se", "Se", "Se", "Rh", "Se", "Se", "Se", "Se", "Rh", "Rh", "Se", "Se"], "cartesian_positions_angstrom": [[-1.231, 4.418, -12.106], [0.544, 1.823, -12.019], [-2.922, 6.071, -11.442], [0.487, 5.024, -10.67], [-3.932, 2.677, -10.476], [-2.153, 5.393, -8.965], [-1.136, 2.351, -8.714], [-4.822, 2.541, -7.921], [-2.706, 2.467, -7.16], [-2.52, 5.098, -7.064], [-0.146, 2.592, -7.021], [-2.576, 3.823, -6.374], [-2.538, 6.331, -6.326], [0.03, 1.331, -6.333], [-0.002, 3.785, -6.293], [-2.577, 1.35, -6.275], [-1.323, 1.261, -5.46], [1.252, 3.843, -5.446], [-1.246, 6.382, -5.422], [-1.247, 3.835, -5.413], [-3.852, 3.836, -5.403], [1.272, 5.107, -4.533], [-1.274, 5.106, -4.51], [-3.817, 5.108, -4.507], [-3.845, 2.562, -4.509], [-1.283, 2.556, -4.503], [0.001, 5.108, -3.618], [-2.558, 2.556, -3.613], [-2.552, 5.108, -3.611], [-0.006, 0.003, -3.624], [-0.001, 2.556, -3.615], [0.0, 6.387, -2.71], [-2.555, 3.832, -2.71], [-2.555, 6.387, -2.71], [0.0, 1.278, -2.71], [0.0, 3.832, -2.71], [1.278, 3.832, -1.807], [-1.278, 1.278, -1.807], [-1.278, 3.832, -1.807], [-1.278, 6.387, -1.807], [-3.832, 3.832, -1.807], [1.278, 5.11, -0.903], [-1.278, 2.555, -0.903], [-1.278, 5.11, -0.903], [-3.832, 2.555, -0.903], [-3.832, 5.11, -0.903], [-2.555, 5.11, 0.0], [0.0, 0.0, 0.0], [0.0, 2.555, 0.0], [0.0, 5.11, 0.0], [-2.555, 2.555, 0.0], [-2.555, 6.387, 0.903], [0.0, 1.278, 0.903], [0.0, 3.832, 0.903], [0.0, 6.387, 0.903], [-2.555, 3.832, 0.903], [-1.278, 3.832, 1.807], [-1.278, 6.387, 1.807], [-3.832, 3.832, 1.807], [1.278, 3.832, 1.807], [-1.278, 1.278, 1.807], [-1.278, 5.11, 2.71], [-3.832, 2.555, 2.71], [-3.832, 5.11, 2.71], [1.278, 5.11, 2.71], [-1.278, 2.555, 2.71], [0.0, 2.552, 3.616], [0.0, 5.099, 3.617], [-2.555, 2.562, 3.609], [-2.554, 5.106, 3.608], [-0.001, 0.005, 3.613], [-2.554, 3.835, 4.501], [-0.009, 6.376, 4.512], [-2.55, 6.395, 4.508], [0.005, 3.815, 4.531], [-0.006, 1.282, 4.528], [-1.287, 6.399, 5.391], [-1.285, 1.342, 5.42], [-3.832, 3.872, 5.427], [-1.261, 3.781, 5.436], [1.278, 3.78, 5.437], [-3.722, 5.103, 6.29], [-1.379, 2.553, 6.292], [-3.864, 2.547, 6.329], [1.259, 5.079, 6.356], [-1.237, 5.096, 6.362], [-2.559, 4.969, 7.112], [-0.013, 0.042, 7.113], [0.011, 5.347, 7.128], [-2.539, 2.597, 7.181], [-0.06, 1.403, 8.565], [-2.348, 6.364, 8.88], [0.072, 6.314, 8.956], [-2.734, 3.896, 8.966], [-0.394, 3.964, 9.598], [-3.698, 4.131, 11.341], [-2.099, 1.658, 11.481], [-0.286, 3.233, 12.017], [1.348, 4.905, 12.658], [-1.96, 4.856, 12.748], [0.035, 2.3, 14.343], [-3.267, 2.169, 14.392], [1.017, 5.733, 15.12], [-2.822, 4.471, 15.099], [-2.408, 6.735, 15.907], [-0.565, 4.074, 15.862]]}}, {"contact_face": "(10-11)", "contact_strains_percent": [-4.5, -5.7], "area_angstrom2": 32.6, "formula": "B43N42Rh6Se16", "electron_barrier_eV": 3.22, "hole_barrier_eV": 2.56, "interface_energy_J_per_m2": 5.02, "rough_electron_barriers_at_the_semiconductors_upper_and_lower_faces_from_the_field_in_its_middle_eV": [3.81, 2.64], "k_mesh": [6, 6, 1], "largest_force_eV_per_angstrom": 0.094, "relaxation_settled": true, "thickest_mixed_layer_angstrom": 0.0, "contact_atoms": 22, "contact_atoms_over_3.6_angstrom_from_the_semiconductors": 15, "structure_from_the_learned_potential": {"lattice_angstrom": [[-5.11, -2.555, 0.0], [2.555, -5.11, 0.0], [1.136, 2.113, 30.961]], "species": ["Se", "Se", "Rh", "Se", "Se", "Se", "Rh", "Se", "N", "N", "B", "B", "B", "B", "B", "N", "N", "N", "N", "N", "B", "B", "B", "B", "B", "N", "N", "N", "N", "N", "B", "B", "B", "B", "B", "N", "N", "N", "N", "N", "B", "B", "B", "B", "B", "N", "N", "N", "N", "N", "B", "B", "B", "B", "B", "N", "N", "N", "N", "N", "B", "B", "B", "B", "B", "N", "N", "N", "N", "N", "B", "B", "B", "B", "B", "N", "N", "N", "N", "N", "B", "B", "B", "B", "B", "N", "N", "N", "N", "N", "B", "B", "B", "Rh", "Se", "Se", "Se", "Se", "Rh", "Se", "Se", "Se", "Se", "Rh", "Rh", "Se", "Se"], "cartesian_positions_angstrom": [[-2.415, -3.546, -12.685], [0.252, -5.45, -12.757], [-2.078, -5.877, -12.187], [0.776, -3.674, -11.308], [-4.287, -3.016, -11.324], [-1.419, -2.138, -8.803], [-3.834, -2.687, -8.783], [-1.3, -5.237, -8.763], [1.424, -5.364, -8.128], [-3.937, -4.827, -8.117], [0.14, -5.122, -7.321], [-2.715, -5.082, -7.316], [0.18, -2.5, -7.137], [-0.06, -0.068, -7.126], [-2.646, -2.538, -7.106], [0.018, -3.832, -6.394], [-2.588, -6.388, -6.346], [-0.002, -6.369, -6.308], [-2.537, -3.822, -6.32], [-0.007, -1.294, -6.223], [-1.264, -3.836, -5.435], [-1.294, -6.364, -5.428], [1.278, -3.828, -5.416], [-1.286, -1.28, -5.364], [-3.824, -3.828, -5.369], [-1.278, -5.104, -4.526], [-3.832, -2.54, -4.511], [-3.828, -5.112, -4.507], [1.268, -5.097, -4.513], [-1.278, -2.562, -4.507], [-0.002, -5.107, -3.609], [0.0, -2.558, -3.601], [-2.559, -7.66, -3.605], [-2.551, -5.11, -3.608], [-2.556, -2.556, -3.601], [0.0, -3.832, -2.71], [0.0, -1.278, -2.71], [-2.555, -6.387, -2.71], [-2.555, -3.832, -2.71], [-2.555, -1.278, -2.71], [-1.278, -1.278, -1.807], [1.278, -3.832, -1.807], [-3.832, -3.832, -1.807], [-1.278, -6.387, -1.807], [-1.278, -3.832, -1.807], [1.278, -5.11, -0.903], [1.278, -2.555, -0.903], [-3.832, -2.555, -0.903], [-1.278, -5.11, -0.903], [-1.278, -2.555, -0.903], [0.0, -2.555, 0.0], [-2.555, -7.665, 0.0], [-2.555, -5.11, 0.0], [-2.555, -2.555, 0.0], [0.0, -5.11, 0.0], [0.0, -1.278, 0.903], [-2.555, -6.387, 0.903], [-2.555, -3.832, 0.903], [-2.555, -1.278, 0.903], [0.0, -3.832, 0.903], [1.278, -3.832, 1.807], [-3.832, -3.832, 1.807], [-1.278, -6.387, 1.807], [-1.278, -3.832, 1.807], [-1.278, -1.278, 1.807], [1.278, -2.555, 2.71], [-3.832, -2.555, 2.71], [-1.278, -5.11, 2.71], [-1.278, -2.555, 2.71], [1.278, -5.11, 2.71], [-0.006, 0.005, 3.614], [-2.554, -5.115, 3.602], [-2.552, -2.549, 3.608], [0.006, -5.108, 3.61], [0.0, -2.561, 3.604], [-2.55, -3.843, 4.481], [-0.021, -1.276, 4.51], [-0.003, -6.372, 4.523], [0.017, -3.834, 4.511], [-2.549, -6.385, 4.527], [-3.862, -3.891, 5.368], [-1.24, -3.83, 5.41], [-1.28, -6.358, 5.428], [-1.289, -1.326, 5.434], [1.29, -3.78, 5.46], [-3.798, -5.077, 6.241], [-1.364, -2.567, 6.263], [-1.191, -5.103, 6.324], [-3.859, -2.537, 6.324], [1.315, -5.105, 6.455], [-2.548, -2.924, 6.929], [0.002, -5.005, 7.168], [0.053, -0.176, 7.193], [-2.673, -4.694, 7.783], [0.486, -0.955, 8.915], [-0.494, -4.603, 8.985], [-1.406, -1.578, 11.837], [1.445, -3.394, 11.971], [-0.824, -3.69, 12.857], [-3.174, -4.14, 13.37], [-0.461, -6.029, 13.402], [-0.576, -2.825, 15.052], [2.112, -4.708, 15.04], [-2.146, -1.177, 15.834], [-3.432, -4.992, 15.807], [-3.884, -2.736, 16.598], [-1.177, -4.637, 16.57]]}, "structure_relaxed_in_r2scan": {"lattice_angstrom": [[-5.11, -2.555, 0.0], [2.555, -5.11, 0.0], [1.164, 2.176, 30.919]], "species": ["Se", "Se", "Rh", "Se", "Se", "Se", "Rh", "Se", "N", "N", "B", "B", "B", "B", "B", "N", "N", "N", "N", "N", "B", "B", "B", "B", "B", "N", "N", "N", "N", "N", "B", "B", "B", "B", "B", "N", "N", "N", "N", "N", "B", "B", "B", "B", "B", "N", "N", "N", "N", "N", "B", "B", "B", "B", "B", "N", "N", "N", "N", "N", "B", "B", "B", "B", "B", "N", "N", "N", "N", "N", "B", "B", "B", "B", "B", "N", "N", "N", "N", "N", "B", "B", "B", "B", "B", "N", "N", "N", "N", "N", "B", "B", "B", "Rh", "Se", "Se", "Se", "Se", "Rh", "Se", "Se", "Se", "Se", "Rh", "Rh", "Se", "Se"], "cartesian_positions_angstrom": [[-2.445, -3.552, -12.718], [0.252, -5.487, -12.764], [-2.09, -5.877, -12.218], [0.763, -3.692, -11.36], [-4.287, -3.01, -11.34], [-1.438, -2.168, -8.818], [-3.876, -2.664, -8.772], [-1.296, -5.232, -8.775], [1.457, -5.353, -8.163], [-3.936, -4.842, -8.13], [0.157, -5.114, -7.335], [-2.71, -5.083, -7.322], [0.173, -2.495, -7.146], [-0.033, -0.071, -7.124], [-2.68, -2.547, -7.11], [0.024, -3.831, -6.397], [-2.588, -6.384, -6.35], [0.0, -6.371, -6.325], [-2.538, -3.828, -6.324], [-0.004, -1.295, -6.226], [-1.267, -3.842, -5.446], [-1.293, -6.362, -5.435], [1.283, -3.837, -5.423], [-1.287, -1.287, -5.377], [-3.822, -3.838, -5.373], [-1.276, -5.106, -4.528], [-3.832, -2.546, -4.514], [-3.827, -5.119, -4.507], [1.268, -5.107, -4.51], [-1.276, -2.569, -4.514], [-0.002, -5.108, -3.609], [0.0, -2.56, -3.604], [-2.557, -7.661, -3.606], [-2.553, -5.112, -3.608], [-2.554, -2.556, -3.607], [0.0, -3.832, -2.71], [0.0, -1.278, -2.71], [-2.555, -6.387, -2.71], [-2.555, -3.832, -2.71], [-2.555, -1.278, -2.71], [-1.278, -1.278, -1.807], [1.278, -3.832, -1.807], [-3.832, -3.832, -1.807], [-1.278, -6.387, -1.807], [-1.278, -3.832, -1.807], [1.278, -5.11, -0.903], [1.278, -2.555, -0.903], [-3.832, -2.555, -0.903], [-1.278, -5.11, -0.903], [-1.278, -2.555, -0.903], [0.0, -2.555, 0.0], [-2.555, -7.665, 0.0], [-2.555, -5.11, 0.0], [-2.555, -2.555, 0.0], [0.0, -5.11, 0.0], [0.0, -1.278, 0.903], [-2.555, -6.387, 0.903], [-2.555, -3.832, 0.903], [-2.555, -1.278, 0.903], [0.0, -3.832, 0.903], [1.278, -3.832, 1.807], [-3.832, -3.832, 1.807], [-1.278, -6.387, 1.807], [-1.278, -3.832, 1.807], [-1.278, -1.278, 1.807], [1.278, -2.555, 2.71], [-3.832, -2.555, 2.71], [-1.278, -5.11, 2.71], [-1.278, -2.555, 2.71], [1.278, -5.11, 2.71], [-0.005, 0.0, 3.618], [-2.554, -5.112, 3.613], [-2.554, -2.554, 3.614], [0.004, -5.107, 3.617], [-0.001, -2.561, 3.613], [-2.553, -3.841, 4.492], [-0.021, -1.277, 4.511], [-0.001, -6.375, 4.518], [0.018, -3.834, 4.52], [-2.545, -6.39, 4.525], [-3.859, -3.886, 5.376], [-1.245, -3.833, 5.425], [-1.275, -6.362, 5.433], [-1.292, -1.322, 5.442], [1.297, -3.795, 5.462], [-3.837, -5.086, 6.247], [-1.352, -2.563, 6.279], [-1.193, -5.108, 6.326], [-3.852, -2.537, 6.329], [1.315, -5.106, 6.449], [-2.542, -2.924, 6.949], [0.001, -5.017, 7.187], [0.056, -0.184, 7.197], [-2.716, -4.703, 7.779], [0.438, -0.998, 8.915], [-0.473, -4.687, 9.004], [-1.36, -1.578, 11.851], [1.462, -3.463, 11.973], [-0.831, -3.742, 12.799], [-3.182, -4.149, 13.295], [-0.475, -6.085, 13.354], [-0.582, -2.824, 14.974], [2.107, -4.708, 14.999], [-2.162, -1.169, 15.774], [-3.442, -4.999, 15.741], [-3.89, -2.755, 16.515], [-1.183, -4.624, 16.517]]}}], "notes_on_the_results": {"notes": ["the search could add or remove atoms at the chemical potentials given, as if from a reservoir, and the interface energy includes what that gained; had the two crystals been their only source, with pure elements left over, the same cells would give 5.31 J/m², or less if those elements reacted in turn"]}, "run_times": ["structure search with the learned potential PET-MAD, 2 runs (106 to 107 atoms): 783 to 785 s each on 16 vCPUs (AMD EPYC, Intel Xeon).", "r²SCAN relaxation in our DFT code, 2 runs (106 to 107 atoms): 95 to 105 s each on 16 vCPUs (Intel Xeon).", "r²SCAN single point in our DFT code (106 atoms): 314 s on 16 vCPUs (Intel Xeon).", "r²SCAN single point in our DFT code (107 atoms): 145 s on 16 vCPUs (Intel Xeon)."]}